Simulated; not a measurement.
{"formula": "BaIrO3", "space_group": "Pm-3m", "property": "relaxed structure and ground state", "method": {"name": "AM05", "program": "VASP 6.6.1", "in_general": "The crystal is relaxed with density functional theory in VASP, a plane-wave PAW code, using AM05, a GGA functional, with spin. DFT starts from a learned potential's guess (PET-MAD or PET-OMat) where that lies near the starting structure, and from the starting structure too where the guess goes far. A few collinear magnetic orders are tried wherever a moment survives, and the relaxation keeps the starting symmetry unless such an order lowers it. All this is at 0 K, for perfectly ordered crystals, without zero-point energy, spin–orbit coupling, a Hubbard U or long-range dispersion forces. VASP gives the energies, forces and stresses, and our own optimiser moves the atoms and the cell, with the stress corrected for the finite cutoff."}, "structure": {"cell": {"a": 4.005}, "sites": [["Ba", "1a", 0, 0, 0], ["Ir", "1b", 0.5, 0.5, 0.5], ["O", "3c", 0, 0.5, 0.5]], "relaxed_in": "AM05", "starting_structure": "a calculated one from the Materials Project", "before_relaxation": {"space_group": "Pm-3m", "cell": {"a": 4.077}, "sites": [["Ba", "1a", 0, 0, 0], ["Ir", "1b", 0.5, 0.5, 0.5], ["O", "3c", 0, 0.5, 0.5]]}}, "values": {"volume_Å3_per_atom": 12.84, "density_g_per_cm3": 9.76, "band_gap_eV": 0.0, "magnetic_order": "none"}, "notes_on_the_results": {"notes": ["Relaxed BaIrO₃: space group Pm-3m, 5 atoms in the primitive cell, 12.84 Å³ per atom, 9.76 g/cm³", "Neighbours: Ba has 12 O at 2.83 Å [BaO₁₂ cuboctahedron]. Ir has 6 O at 2.00 Å [IrO₆ octahedron]. O has 2 Ir at 2.00 Å (180° apart) and 4 Ba at 2.83 Å. The shortest Ba–Ir distance is 3.47 Å.", "Elemental O couldn't be calculated in AM05, so there is no formation energy.", "Magnetism: no moments. No lower state came from starting with parallel or opposed spins. The first, coarse run had moments, which died in the relaxation.", "Band gap (AM05): none, so it is a metal. The density of states at the Fermi level, averaged over about 0.1 eV, is 0.80 per eV per atom."]}, "run_times": {"this_calculation": ["The learned potential PET-MAD, first guess at the structure, which DFT may not use (5 atoms): 11 s on 4 vCPUs (AMD EPYC).", "VASP, AM05 single point, 7 runs: from 11 s (5 atoms, 256 k-points, light settings) to 48 s (10 atoms, 128 k-points, spin-polarised, light settings) on 16 vCPUs, summing to 3.4 min.", "The learned potential PET-OMat, finite-difference Hessian to precondition DFT's relaxation, 2 runs (5 atoms): 8 to 9 s each on 4 vCPUs (AMD EPYC).", "VASP, AM05 relaxation, 2 runs (5 atoms, 500 k-points, spin-polarised, 2 steps): 37 to 54 s each on 16 vCPUs.", "VASP, AM05 single point with band energies (5 atoms, 686 k-points, bands at 100 k-points): 29 s on 16 vCPUs (Intel Xeon).", "Together these used 89 vCPU-minutes."]}}